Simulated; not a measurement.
{"series": "Capture at the (+3/+2) level of interstitial C, in several hosts", "what_changes": "the host", "about": "These values are gathered from the members' own records, and the series may have further members that aren't given here. A pair of members is compared in the methods that have both. The methods disagree on it if two put it in opposite orders, each by more than any stated margin, and it's otherwise too close to tell if one is within that margin. Signs are counted likewise. A percentage is null where the mean size is within the margin. Agreement between methods doesn't show that they're right.", "quantities": [{"quantity": "the level above the valence band, in eV", "methods_and_checks": ["DFT, in supercells of 120 to 224 sites, with the screened hybrid HSE06, r²SCAN with 1/ε∞ of exact exchange (DD-r²SCAN), the middle-range hybrid HISS and plain r²SCAN. Each has its own band edges and its own curves, along the line between the two charges' minima. A small v is a vacancy. HSE06's levels passed their lab check, missing 55 measured ones, mostly in Si, Ge and GaN, by 0.13 eV on average (10% of the gap), while HISS's and r²SCAN's failed it. HSE06's differences within a host missed by 0.14 eV, nearly their own mean size, its only three in oxides were about 0.4 eV too shallow, and no gate oxide or silicon nitride was checked."], "members": [{"member": "C_i in β-Si₃N₄", "note": "Its own record has further notes.", "HSE06": 0.57, "DD-r²SCAN": 1.19, "HISS": 1.11, "r²SCAN": 0.01}, {"member": "C_i in α-Al₂O₃", "note": "Its own record has further notes. The search for starts, in HSE06 or r²SCAN, met a state well under its own lowest C_i(+3), at this charge or another, in which the host had rearranged further or another defect had formed. That state wasn't taken as a start. The search for starts, in HSE06 or r²SCAN, met a state well under its own lowest C_i(+2), at this charge or another, in which the host had rearranged further or another defect had formed. That state wasn't taken as a start.", "HSE06": 2.39, "DD-r²SCAN": 3.56, "HISS": 3.07, "r²SCAN": 1.62}], "agreement": {"margin": 0.03, "all methods": {"on_each_member's_sign": {"agree": 1, "disagree": 0, "too_close_to_tell": 1}, "on_each_pair's_order": {"agree": 1, "disagree": 0}}, "DD-r²SCAN against HSE06": {"on_each_member's_sign": {"agree": 2, "disagree": 0}, "on_each_pair's_order": {"agree": 1, "disagree": 0}, "mean_difference": 0.895, "mean_absolute_difference_as_percent_of_the_mean_size": 60.5, "mean_absolute_difference_in_changes_between_members_as_percent_of_their_mean_size": 30.2}, "HISS against HSE06": {"on_each_member's_sign": {"agree": 2, "disagree": 0}, "on_each_pair's_order": {"agree": 1, "disagree": 0}, "mean_difference": 0.61, "mean_absolute_difference_as_percent_of_the_mean_size": 41.2, "mean_absolute_difference_in_changes_between_members_as_percent_of_their_mean_size": 7.7}, "r²SCAN against HSE06": {"on_each_member's_sign": {"agree": 1, "disagree": 0, "too_close_to_tell": 1}, "on_each_pair's_order": {"agree": 1, "disagree": 0}, "mean_difference": -0.665, "mean_absolute_difference_as_percent_of_the_mean_size": 44.9, "mean_absolute_difference_in_changes_between_members_as_percent_of_their_mean_size": 11.5}}}, {"quantity": "the mean of the two charges' relaxation energies, in eV", "methods_and_checks": ["DFT, in supercells of 120 to 224 sites, with the screened hybrid HSE06, r²SCAN with 1/ε∞ of exact exchange (DD-r²SCAN), the middle-range hybrid HISS and plain r²SCAN. Each has its own band edges and its own curves, along the line between the two charges' minima. A small v is a vacancy. These missed their lab check: 20 in HSE06, mostly in GaN, were too large by 0.17 eV on average (53% of their mean), as an offset and not a factor, though changes within a host were good to 28%."], "members": [{"member": "C_i in β-Si₃N₄", "note": "Its own record has further notes. r²SCAN's rests on an extended curve.", "HSE06": 1.58, "DD-r²SCAN": 1.69, "HISS": 1.72, "r²SCAN": 1.54}, {"member": "C_i in α-Al₂O₃", "note": "Its own record has further notes.", "HSE06": 2.54, "DD-r²SCAN": 2.8, "HISS": 2.78, "r²SCAN": 2.43}], "agreement": {"margin": 0.03, "all methods": {"on_each_member's_sign": {"agree": 2, "disagree": 0}, "on_each_pair's_order": {"agree": 1, "disagree": 0}}, "DD-r²SCAN against HSE06": {"on_each_member's_sign": {"agree": 2, "disagree": 0}, "on_each_pair's_order": {"agree": 1, "disagree": 0}, "mean_difference": 0.185, "mean_absolute_difference_as_percent_of_the_mean_size": 9.0, "mean_absolute_difference_in_changes_between_members_as_percent_of_their_mean_size": 15.6}, "HISS against HSE06": {"on_each_member's_sign": {"agree": 2, "disagree": 0}, "on_each_pair's_order": {"agree": 1, "disagree": 0}, "mean_difference": 0.19, "mean_absolute_difference_as_percent_of_the_mean_size": 9.2, "mean_absolute_difference_in_changes_between_members_as_percent_of_their_mean_size": 10.4}, "r²SCAN against HSE06": {"on_each_member's_sign": {"agree": 2, "disagree": 0}, "on_each_pair's_order": {"agree": 1, "disagree": 0}, "mean_difference": -0.075, "mean_absolute_difference_as_percent_of_the_mean_size": 3.6, "mean_absolute_difference_in_changes_between_members_as_percent_of_their_mean_size": 7.3}}}, {"quantity": "the classical barrier to capturing a hole, in eV, where the level is in the gap and the curves give one under 2.5", "methods_and_checks": ["DFT, in supercells of 120 to 224 sites, with the screened hybrid HSE06, r²SCAN with 1/ε∞ of exact exchange (DD-r²SCAN), the middle-range hybrid HISS and plain r²SCAN. Each has its own band edges and its own curves, along the line between the two charges' minima. A small v is a vacancy. These missed their lab check: half of 16 in HSE06 were 0.12 to 2.3 eV where the measured activation energy is under 0.09, so a high one doesn't show that the real capture is slow."], "members": [{"member": "C_i in β-Si₃N₄", "note": "Its own record has further notes.", "DD-r²SCAN": 0.04, "HISS": 0.06}, {"member": "C_i in α-Al₂O₃", "note": "Its own record has further notes.", "HSE06": 0.0, "DD-r²SCAN": 0.13, "HISS": 0.03, "r²SCAN": 0.06}]}]}